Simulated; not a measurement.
{"formula": "NaCdVO4", "space_group": "Cmcm", "property": "band gap", "method": {"name": "HSE06, without phonons or spin–orbit coupling, but for the values that name the coupling", "program": "dft"}, "notes": ["HSE06's band edges were sought on its k-mesh, at points where the ground state's bands lie at or near their edges, and where its own levels pointed to a narrower gap. So a place that symmetry doesn't fix is usually taken from those bands, and is only rough.", "Coordinates of k are in the reciprocal axes of the conventional cell."], "caution": "The crystal's structure or ground state is in some doubt; see the notes after the results.", "values": {"band_gap_eV": 4.36, "gap_type": "indirect", "valence_top_at": "zone-boundary point k = (0, 1, 0)", "conduction_bottom_at": "near k = (0, 0.38, 0)", "least_direct_gap_eV": 4.53, "least_direct_gap_at": "zone-boundary point k = (0, 1, 0)", "band_gap_with_spin_orbit_eV": 4.36}, "structure": {"cell": {"a": 6.035, "b": 9.282, "c": 6.791}, "sites": [["Na", "4a", 0, 0, 0], ["Cd", "4c", 0, 0.3205, 0.25], ["V", "4c", 0, 0.6402, 0.25], ["O", "8f", 0, 0.2508, 0.5458], ["O", "8g", 0.2263, 0.5294, 0.25]], "relaxed_in": "r²SCAN", "starting_structure": "a calculated one from the Materials Project"}, "ground_state": {"method": "r²SCAN", "program": "dft", "energy_above_hull_meV_per_atom": 63, "band_gap_eV": 3.22, "magnetic_order": "none"}, "notes_on_the_results": {"notes": ["Spin–orbit coupling doesn't change the gap in r²SCAN on this structure, and so is taken not to change HSE06's.", "The remaining notes are on the crystal's structure and ground state.", "The crystal lies 63 meV per atom above another structure of this formula, one from the Materials Project in space group Cmcm too but with its atoms arranged differently."], "on_the_method": {"known_error": "In our tests on 35 oxides of early transition metals to which it gave over 4 eV, HSE06's gap was always wider than the measured one, mostly an edge of absorption, by 1.0 eV on average."}}, "run_times": {"this_property": ["HSE06 single point with band energies (14 atoms, 36 k-points, bands at 4 k-points): 18 s on 16 vCPUs (AMD EPYC).", "r²SCAN+SOC single point with band energies (14 atoms, 48 k-points, with a search for the band edges over many further k-points): 12 s on 16 vCPUs (AMD EPYC).", "Together these used 8.0 vCPU-minutes.", "Of these, the runs added for a study of the band edges with spin–orbit coupling (methods run: r²SCAN+SOC) used 3.2 vCPU-minutes.", "A calculation may also rest on runs that weren't added for it."]}}